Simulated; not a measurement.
{"formula": "CaMgZn2Al", "space_group": "I-4m2", "property": "orbital make-up of the electronic states", "method": {"name": "r²SCAN, with Löwdin's projections of the states", "program": "our DFT code", "known_error": "In our tests on 61 crystals, our DFT code and VASP agreed within 0.05 eV on a centre and 1 point on a share nine times in ten, but another choice of orbitals often changes a share by 10 to 60% of itself, and typically moves a centre by 0.1 eV, or by 0.3 for an early metal's d and 0.7 for a metal's p."}, "notes": ["Our DFT code projects the states on free atoms' orbitals, made orthogonal by Löwdin's method, and our own script averages over energy, so counts and shares are approximate.", "A shell's centre is the mean energy of the middle 80% of its filled states, over all its element's atoms, and its marks are the means around their 10% and 90% points. Its count includes its share of the bonds, so a formally empty shell has one too.", "In our tests against measurement (in arXiv:1505.05245 and arXiv:2007.11150), r²SCAN put the d states of Zn and Cd 1.6 to 3.2 eV too high.", "Energies are from the Fermi level, and states are counted down to −17 eV. A shell may have gaps between its marks, so its centre is a mean and needn't be a level. Weight in a distant band can pull a mark far out, and the centre too.", "Densities of states are of both spins, and are converged to about 5%, except beside narrow peaks and in dips. Those at the Fermi level are averaged over about 0.1 eV, so beside a steep edge they take in its tail.", "The empty d shell of Ca is projected on for the shares, and not for the counts.", "The d shell of Ca is wide enough to take in part of the neighbours' states, so its weight at the Fermi level can be too high."], "caution": "Some of these results are doubtful; see the notes after them.", "values": {"filled_shells": {"Zn 3d": {"electrons_per_atom": 10.0, "centre_eV": -7.41, "lower_mark_eV": -7.7, "upper_mark_eV": -7.1}, "Al 3p": {"electrons_per_atom": 3.5, "centre_eV": -2.33, "lower_mark_eV": -5.9, "upper_mark_eV": -0.4}}, "states_at_the_fermi_level_per_eV_per_atom": 0.46, "mean_states_per_eV_per_atom_in_ranges_from_the_fermi_level": {"−1.5 to 0 eV": 0.45, "−0.3 to 0 eV": 0.5, "0 to 0.3 eV": 0.43, "0 to 1.5 eV": 0.31}, "shares_at_the_fermi_level_percent": {"Al 3p": 31, "Ca 3d": 25, "Zn 3d": 1, "the rest": 43}, "states_at_the_fermi_level_per_eV_per_atom_of_its_element": {"Ca 3d": 0.58, "Zn 3d": 0.009, "Al 3p": 0.71}}, "structure": {"cell": {"a": 4.254, "c": 11.371}, "sites": [["Ca", "2a", 0, 0, 0], ["Mg", "2c", 0, 0.5, 0.25], ["Zn", "4e", 0, 0, 0.3919], ["Al", "2d", 0, 0.5, 0.75]], "relaxed_in": "r²SCAN", "starting_structure": "a calculated one from the Alexandria database"}, "ground_state": {"method": "r²SCAN", "program": "our DFT code", "energy_above_hull_meV_per_atom": 23, "magnetic_order": "none"}, "notes_on_the_results": {"notes": ["Within 1.5 eV of the Fermi level the density of states, per eV and atom and averaged over about 0.1 eV, is highest (0.58) at −0.40 eV. It stays above half of that from −2.38 to +0.72 eV, which reaches beyond those 1.5 eV. Within 1.5 eV of the Fermi level it is lowest (0.22) at +1.00 eV.", "The rest of the states lies in shells that aren't named, such as most elements' outer s, or in no orbital, as between the atoms. At the Fermi level it is so large that the named shells are a poor description. Most metals' empty p shells aren't projected on, so their neighbours' counts and shares take in part of that weight."]}, "run_times": {"this_property": ["Our DFT code, r²SCAN single point with density of states, 2 runs (5 atoms, 9×9×9 k-mesh, 17×17×17 k-mesh for the density of states): 13 to 17 s each on 16 vCPUs (AMD EPYC).", "Of these, the runs added for the analysis of the shells (methods run: r²SCAN) used 3.5 vCPU-minutes.", "Of these, the runs added for the analysis of the Fermi level (methods run: r²SCAN) used 4.5 vCPU-minutes.", "A calculation may also rest on runs that weren't added for it."]}}